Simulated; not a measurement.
{"formula": "CaCd2Br6", "space_group": "C2/m", "property": "electric field gradients and quadrupole couplings", "method": {"name": "r²SCAN+rVV10", "program": "dft", "known_error": "In our tests on 74 crystals, 83 quadrupole couplings of various elements lay typically 10% from the measured ones, and within 25% four times in five, though small ones can be far off."}, "notes": ["The gradients are for atoms at rest. Vzz is the tensor's principal value of largest size. A coupling is the size of eQVzz/h, for the isotope's tabulated quadrupole moment Q (Stone, IAEA, INDC(NDS)-0833, 2021). A site's number counts its element's sites in the structure's order.", "The remaining notes are on the crystal's structure and ground state.", "The gap of a halide in r²SCAN+rVV10 is typically 25 to 35% too narrow, by our tests."], "values": {"sites": {"Ca": {"Vzz_1e21_V_per_m2": 0.67, "asymmetry": 0.51, "isotope": "43Ca", "quadrupole_coupling_size_MHz": 0.661, "highest_NQR_line_MHz": 0.138}, "Cd": {"Vzz_1e21_V_per_m2": 1.22, "asymmetry": 0.02}, "Br1": {"Vzz_1e21_V_per_m2": -9.45, "asymmetry": 0.71, "Vzz_axis": "along a (towards a neighbouring Ca)", "isotope": "79Br", "quadrupole_coupling_size_MHz": 70.5, "highest_NQR_line_MHz": 38.1}, "Br2": {"Vzz_1e21_V_per_m2": -5.05, "asymmetry": 0.28, "Vzz_axis": "at 63° to its shortest bond (to Cd)", "isotope": "79Br", "quadrupole_coupling_size_MHz": 37.7, "highest_NQR_line_MHz": 19.1}, "Br3": {"Vzz_1e21_V_per_m2": 9.53, "asymmetry": 0.06, "Vzz_axis": "towards a neighbouring Cd", "isotope": "79Br", "quadrupole_coupling_size_MHz": 71.2, "highest_NQR_line_MHz": 35.6}}}, "structure": {"cell": {"a": 17.137, "b": 4.059, "c": 7.869, "beta": 100.58}, "sites": [["Ca", "2a", 0, 0, 0], ["Cd", "4i", 0.3317, 0, 0.6635], ["Br", "4i", 0.1713, 0, 0.0936], ["Br", "4i", 0.1672, 0, 0.5804], ["Br", "4i", 0.4973, 0, 0.7414]], "relaxed_in": "r²SCAN+rVV10", "starting_structure": "a calculated one from the Alexandria database"}, "ground_state": {"method": "r²SCAN+rVV10", "program": "dft", "energy_above_hull_meV_per_atom": 9, "magnetic_order": "none"}, "notes_on_the_results": {"notes": ["By Löwdin's projections, Br1's p orbital along the axis of Vzz holds 1.88 electrons, and the two across it 1.84 each on average; Br2's p orbital along the axis of Vzz holds 1.89 electrons, and the two across it 1.86 each on average; Br3's p orbital along the axis of Vzz holds 1.82 electrons, and the two across it 1.85 each on average. These counts move charge from anions to cations, so they compare only between sites with like neighbours, and to about 0.03 electron. In our tests an imbalance of under 0.2 electron followed the gradient poorly."]}, "run_times": {"this_property": ["r²SCAN+rVV10 single point with electric field gradients (9 atoms, 162 k-points): 13 s on 16 vCPUs (Intel Xeon).", "r²SCAN+rVV10 single point (9 atoms, 162 k-points): 15 s on 16 vCPUs (Intel Xeon).", "Together these used 7.5 vCPU-minutes."]}}